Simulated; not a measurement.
{"formula": "Ag3SbSe4", "space_group": "Pmn2_1", "property": "point defect", "of": {"defect": "interstitial Ag"}, "method": {"name": "r²SCAN+rVV10 supercell at one k-point, searched from several starting structures in PBEsol, corrected for its size, and set against HSE06's band edges", "program": "VASP 6.6.1, with our DFT code for the band edges and the permittivity, and pydefect 0.10.1 for the correction"}, "notes": ["Charges from +3 to −1 were calculated, in a supercell of 48 atoms whose images lie 10.2 Å apart. There, at one mean-value k-point, away from Γ, VASP relaxed eleven defect structures with PBEsol, and then, with r²SCAN+rVV10, the best at each charge that the defect held. A relaxation stops, often at its first step in the second functional, once it is predicted to gain under 4 meV more in the first or 8 meV in the second, and that gain is counted. One that runs out of steps may have up to 50 meV left. The size correction (after Kumagai and Oba) uses a static permittivity of 11.6 to 12.3 by axis, from our DFT code's perturbation theory with r²SCAN. That functional gives this crystal a direct gap of only 0.37 eV, so the permittivity is a rough one, from a coarse k-mesh that avoids the points of high symmetry.", "Only its likeliest places were calculated, so a lower one may have been missed. Only the nearest neighbours are listed, so longer bonds may be left out.", "The remaining notes are on the crystal's structure and ground state.", "r²SCAN+rVV10 puts Cu's and Ag's filled d levels too high, so such a compound's gap is typically 0.6 to 1.1 eV too narrow, and can close."], "caution": "Some of these results are doubtful; see the notes after them.", "values": {"stable_charges": null, "transition_levels": null, "formation_energy_with_fermi_level_at_valence_band_top_eV": null, "formation_energy_with_fermi_level_in_mid_gap_eV": null}, "structure": {"cell": {"a": 8.137, "b": 7.531, "c": 6.805}, "sites": [["Ag", "2a", 0, 0.1641, 0], ["Ag", "4b", 0.203, 0.2804, 0.3669], ["Sb", "2a", 0, 0.8039, 0.3981], ["Se", "2a", 0, 0.0964, 0.5783], ["Se", "2a", 0, 0.8192, 0.0285], ["Se", "4b", 0.2454, 0.6238, 0.5025]], "relaxed_in": "r²SCAN+rVV10", "starting_structure": "a guess, made by putting other elements into another crystal's structure, and relaxing or resizing it with learned potentials"}, "ground_state": {"method": "r²SCAN+rVV10", "program": "our DFT code", "energy_above_hull_meV_per_atom": 46, "magnetic_order": "none"}, "notes_on_the_results": {"notes": ["The band edges are HSE06's, by our DFT code, 0.9 eV apart. Aligned by the mean electrostatic potential, HSE06's valence-band top lies 0.34 eV below r²SCAN+rVV10's, and its conduction-band bottom 0.21 eV above r²SCAN+rVV10's, whose gap is 0.32 eV with the supercell's settings. These values leave out spin–orbit coupling, which hardly changes the ground state's gap. Unless it is said below, a deep level stays put while those edges move, so its depth changes by that edge's shift.", "The defect's levels aren't settled, since at a charge of 0 and −1 the whole cell rearranged. Started from the same rearrangement, the perfect supercell gains nothing that matters in PBEsol, so the rearrangement is the defect's own, and reaches too far for this cell.", "The study goes on without counting those runs of the defect, so none of the numbers below is settled. That leaves no calculated state at a charge of 0 and −1, though one there may be stable. It may lie far lower, so any formation energy below may be far too high, and any charge beyond those that were calculated is a guess. As the Fermi level rises through the gap, the defect's charge goes from +1 to 0. (+1/0) isn't settled: at a charge of 0, a state that holds its electron may be missing. It isn't known whether the defect can turn negative.", "At a charge of +1, it has 5 Se at 2.65 to 3.18 Å and 2 Ag at 2.83 to 3.05 Å.", "Formation energy, not settled: 0.24 eV with the Fermi level in mid-gap (−0.19 eV at the valence-band top and 0.67 eV or less at the conduction-band bottom), under the conditions of growth that favour the defect most, with a chemical potential, counted from the element at 0 K, of −0.16 eV for Ag, in equilibrium with solid AgSe₂ (structure by analogy) and solid Ag₂Se from the Materials Project. Where the energy is below zero, the defect would form until it had moved the Fermi level. These energies put the crystal 46 meV per atom above its competing phases of other formulas, so it is taken as level with them, which narrows the chemical potentials' range or fixes them.", "At a charge of 0 and −1 at least one starting structure didn't settle, or rearranged the whole cell, and is left out. Where Ag has a partly filled d or f shell, its levels are less sure, since r²SCAN misplaces such a shell.", "These further numbers aren't settled. States at a charge of 0 and −1 aren't counted, since the whole cell rearranged. If they are counted, then by r²SCAN+rVV10's own states, at +1, 0 and −1, (+1/0) lies 0.07 eV below the conduction-band bottom, and (0/−1) lies 0.02 eV below the conduction-band bottom.", "The test by which the rearrangement is called the defect's own counts from a perfect supercell that had already rearranged with no defect. By PBEsol, that cell's atoms had moved by 0.26 Å in the root mean square, and it had fallen by 0.39 eV (8 meV per atom). So at the search's rough settings the crystal itself isn't stable, and the rearrangement may not be the defect's own.", "The remaining notes are on the crystal's structure and ground state.", "The crystal's relaxation moved far from the starting structure.", "The ground state's band edges weren't searched for again with spin–orbit coupling, so its gap with that may be too wide."], "on_the_method": {"known_error": "This sort of defect wasn't checked systematically, but donors' levels deeper than 0.1 eV were 0.4 eV from measured ones on average, and anion vacancies' 0.6 eV; formation energies were 0.5 eV off for Schottky and Frenkel pairs, nearly all in halides, and a like calculation of neutral oxygen vacancies was 0.8 eV off."}}, "run_times": {"this_property": ["Our DFT code, r²SCAN single point, 2 runs (16 atoms): 21 s (24 k-points) and 41 s (96 k-points) on 4 vCPUs (AMD EPYC).", "Our DFT code, r²SCAN single point with band energies (16 atoms, 54 k-points, bands at 63 k-points): 28 s on 16 vCPUs (AMD EPYC).", "Our DFT code, r²SCAN single point with band energies, 2 runs (16 atoms, 54 k-points): 34 s (bands at 9 k-points) and 35 s (bands at 7 k-points) on 4 vCPUs (AMD EPYC).", "Our DFT code, HSE06 single point with band energies (16 atoms, 36 k-points, bands at 2 k-points): 5.0 min on 16 vCPUs (AMD EPYC).", "Our DFT code, HSE06 single point (16 atoms, 36 k-points): 5.2 min on 16 vCPUs (AMD EPYC).", "Our DFT code, r²SCAN single point with band energies (16 atoms, 54 k-points, bands at 4 k-points): 24 s on 4 vCPUs (AMD EPYC).", "Our DFT code, r²SCAN DFPT permittivity and Born charges with their ground state (16 atoms, 24 k-points): 6.6 min on 16 vCPUs (AMD EPYC).", "Our DFT code, r²SCAN DFPT Γ-point phonons with their ground state (16 atoms, 24 k-points): 52 min on 16 vCPUs (AMD EPYC).", "pydefect, finite-size charge corrections, 11 runs: 2 to 3 s each on 4 vCPUs, summing to 28 s.", "Its runs, timed or not, include those on the perfect crystal, and any on an element, but not those behind its hull of competing phases."]}}